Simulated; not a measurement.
{"formula": "K2CaNpTe4", "space_group": "P2/m", "property": "magnetic ordering temperature, exchange couplings and magnons", "method": {"name": "r²SCAN linear response, with a classical Monte Carlo", "program": "The DFT code and UppASD 6.0.2", "known_error": "Our tests had too few crystals with such spins to give its error."}, "notes": ["These values belong to the calculated collinear order, which may well not be the real one, and another order would have others.", "The spins are turned slightly, with all the electrons free to relax, and the energy is mapped on E = −Σ J e·e over pairs of unit vectors, so a positive J favours parallel spins.", "The response is on a k-mesh of 24 points, with 332 empty bands and a smearing of 0.05 eV.", "The Curie–Weiss temperature is much rougher than an ordering temperature, and can have the wrong sign where couplings compete.", "With the same couplings, quantum spins S would have mean-field and Curie–Weiss temperatures (S + 1)/S times as large as these classical ones.", "The remaining notes are on the crystal's structure and ground state.", "A partly filled 5f shell has several states in r²SCAN, and a calculation can end in one that is up to 0.1 eV per atom above the lowest, with another gap and another ranking of the magnetic orders.", "The ground state's moments on neptunium are the spins alone, without the orbital moments that spin–orbit coupling brings. The real moments on neptunium, and their order, may be quite different, or they may vanish.", "With moments on an open 5f shell, the gap in r²SCAN+rVV10 was typically one to two thirds of HSE06's in our tests, both without spin–orbit coupling, which may narrow them.", "With spin–orbit coupling a gap in r²SCAN+rVV10 is usually too narrow, so it needn't be nearer the real one than the gap without.", "r²SCAN+rVV10 can choose the wrong magnetic order, or give one to a crystal that really has none."], "caution": "Some of these results are doubtful; see the notes after them.", "values": {"neel_temperature_K": null}, "structure": {"cell": {"a": 7.827, "b": 4.556, "c": 8.465, "beta": 107.81}, "sites": [["K", "1a", 0, 0, 0], ["K", "1e", 0.5, 0.5, 0], ["Ca", "1f", 0, 0.5, 0.5], ["Np", "1g", 0.5, 0, 0.5], ["Te", "2m", 0.2502, 0, 0.712], ["Te", "2n", 0.2712, 0.5, 0.2883]], "relaxed_in": "r²SCAN+rVV10", "starting_structure": "a calculated one from the Alexandria database"}, "ground_state": {"method": "r²SCAN+rVV10", "program": "dft", "energy_above_hull_meV_per_atom": 0, "magnetic_order": "antiferromagnetic"}, "notes_on_the_results": {"notes": ["Because of the f moments of Np, none of the figures below is given as a value.", "In this calculation it is an insulator. Its spins are Np 3.03 μB, with what they induce around them. Spin–orbit coupling is left out, and the functional describes the f moments of Np badly, so what follows may be far from the truth.", "The chief couplings in meV, each with the first atom's number of such neighbours and how their spins lie: Np–Np −0.94 (2 at 4.56 Å, half opposed), −0.24 (2 at 7.83 Å, opposed), −0.08 (2 at 8.46 Å, half opposed), −0.89 (4 at 9.06 Å, half opposed), −0.75 (2 at 9.11 Å, opposed), −0.13 (4 at 9.61 Å, half opposed), −0.05 (2 at 9.61 Å, half opposed).", "All of one atom's couplings add up to: Np +1.90 meV. In such a sum each counts as positive where it favours this order. The model fades them out between 7 and 14 Å, and each sum is of the faded ones, though the chief couplings are given whole. Pairs that the crystal's symmetry relates have different couplings in this order, which no Heisenberg model on a rigid lattice would give. The couplings are therefore averaged, and then add up to: Np +1.65 meV. In the model, parallel spins lie 4.3 meV per spin above this order, with the structure held.", "Cooled in UppASD, the model ends in another collinear order, 0.81 meV per spin below this order. That gain is 49.7% of the cooled state's energy. In that state the Np–Np pairs at 9.06 Å that are parallel in this order have a mean cosine of −1.00, and the Np–Np pairs at 9.11 Å that are opposed in this order have a mean cosine of +1.00. That is for the averaged couplings. With those that were calculated, a small turn lowers this order's energy markedly, so a canted state or another order may lie lower.", "In a classical Monte Carlo (UppASD) the cooled state orders at 7.2 K, against 13 K in mean field. That state isn't the collinear order that was calculated. Couplings from small turns may not hold so far from the calculated order, so they suggest only that turning some spins would lower it. The order's stiffness depends on distant couplings, which fade out of the model between 7 and 14 Å, so the Monte Carlo's figure is rough. The Curie–Weiss temperature is −27 K for these classical spins.", "In our tests this response put near neighbours' couplings up to about 4 meV too far in favour of the order that it started from. With couplings as weak as these, that can decide whether the order is stable, and raise its temperature and its magnons' energies and speeds.", "The remaining notes are on the crystal's structure and ground state.", "The ground state's band edges weren't searched for again with spin–orbit coupling, so its gap with that may be too wide."]}, "run_times": {"this_property": ["r²SCAN single point (32 atoms, 18 k-points, spin-polarised, light settings): 18 min on 16 vCPUs (Intel Xeon).", "r²SCAN single point with exchange couplings (32 atoms, 24 k-points, spin-polarised): 26 min on 32 vCPUs (Intel Xeon).", "UppASD, classical Heisenberg Monte Carlo temperature scan with the model's ground state (4 spins and 84 couplings per cell, supercells of some thousands of spins): 24 s on 16 vCPUs (AMD EPYC).", "Together these used 18 vCPU-hours."]}}